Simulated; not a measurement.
{"formula": "ScRhSb2", "space_group": "P-3m1", "property": "band gap", "method": {"name": "HSE06, without phonons or spin–orbit coupling, but for the values that name the coupling", "program": "dft", "known_error": "In our tests HSE06 closed several narrow gaps, of up to 0.3 eV, and an optical one of 0.75 eV. A zero can also be false where the real crystal has a lower symmetry."}, "structure": {"cell": {"a": 4.196, "c": 5.825}, "sites": [["Sc", "1a", 0, 0, 0], ["Rh", "1b", 0, 0, 0.5], ["Sb", "2d", "1/3", "2/3", 0.2932]], "relaxed_in": "r²SCAN", "starting_structure": "a calculated one from the Open Quantum Materials Database"}, "values": {"band_gap_eV": 0.0, "band_gap_with_spin_orbit_eV": 0.0}, "ground_state": {"method": "r²SCAN", "program": "dft", "energy_above_hull_meV_per_atom": 65, "band_gap_eV": 0.0, "band_gap_with_spin_orbit_eV": 0.0, "magnetic_order": "none"}, "notes_on_the_results": {"notes": ["When HSE06 is made self-consistent with spin–orbit coupling, there is still no gap."]}, "run_times": {"this_property": ["HSE06 single point with band energies (4 atoms, 240 k-points, bands at 6 k-points): 20 s on 16 vCPUs (AMD EPYC).", "r²SCAN+SOC single point with band energies (4 atoms, 384 k-points, with a search for the band edges over many further k-points): 6 s on 16 vCPUs (AMD EPYC).", "HSE06+SOC single point with band energies (4 atoms, 240 k-points, bands at 3 k-points): 2.2 min on 16 vCPUs (AMD EPYC).", "Together these used 42 vCPU-minutes."]}}